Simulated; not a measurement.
{"formula": "Mn3F8", "space_group": "Cc", "property": "Bader charges", "method": {"name": "r²SCAN+U+rVV10 (U = 1.7 eV on Mn), with Bader's analysis of the density", "program": "our DFT code", "known_error": "In our tests on over 100 crystals, our DFT code's and VASP's mean charges of an element differed by 0.01 e in the median, and by about 0.3 e at most, in perchlorates, where our DFT code's match a calculation with all the electrons."}, "notes": ["Sites are numbered by element in the order of the structure's list, and are given only where an element's atoms differ by 0.05 e or more.", "A Bader charge is not an oxidation state: in a salt it's usually smaller, and in an alloy it also counts how the atoms share the space.", "Our own script averages the atoms' charges, and gives any maximum of the density on a bond between two like atoms of a non-metal or metalloid to those atoms.", "The remaining notes are on the crystal's structure and ground state.", "In our tests on five chlorides and bromides, the gap in r²SCAN with a U was up to 1.5 eV too narrow. We have tested no fluoride, whose gap may be several eV too narrow.", "r²SCAN+U+rVV10 can choose the wrong magnetic order, or give one to a crystal that really has none."], "caution": "The crystal's structure or ground state is in some doubt; see the notes after the results.", "values": {"mean_charges_e": {"Mn": 1.91, "F": -0.72}, "charges_of_unlike_sites_e": {"Mn1": 2.02, "Mn2": 1.68, "Mn3": 2.03, "F1": -0.71, "F2": -0.69, "F3": -0.71, "F4": -0.75, "F5": -0.74, "F6": -0.71, "F7": -0.7, "F8": -0.71}, "mean_basin_volumes_Å3": {"Mn": 9.0, "F": 14.4}}, "structure": {"cell": {"a": 6.592, "b": 10.834, "c": 8.061, "beta": 91.15}, "sites": [["Mn", "4a", -0.0022, 0.0845, -0.0075], ["Mn", "4a", 0, 0.4172, 0.5], ["Mn", "4a", 0.2506, 0.1679, 0.5139], ["F", "4a", 0.0275, 0.0547, 0.6244], ["F", "4a", 0.0441, 0.2405, 0.3965], ["F", "4a", 0.229, 0.1535, 0.0864], ["F", "4a", 0.2593, -0.0247, 0.8769], ["F", "4a", 0.2551, 0.318, 0.6377], ["F", "4a", 0.2643, 0.4836, 0.3987], ["F", "4a", 0.4611, 0.2711, 0.374], ["F", "4a", 0.4563, 0.09, 0.6315]], "relaxed_in": "r²SCAN+U+rVV10 (U = 1.7 eV on Mn)", "starting_structure": "a calculated one from the Materials Project"}, "ground_state": {"method": "r²SCAN+U+rVV10", "program": "our DFT code", "energy_above_hull_meV_per_atom": 99, "magnetic_order": "ferromagnetic", "kind_of_order_is_decided_in_this_method": false}, "notes_on_the_results": {"notes": ["The remaining notes are on the crystal's structure and ground state.", "The magnetic order is undecided, since the lowest states are too close to rank with confidence."]}, "run_times": {"this_property": ["Our DFT code, r²SCAN+U+rVV10 single point with Bader charges (22 atoms, 144 k-points, spin-polarised): 88 s on 16 vCPUs (AMD EPYC)."]}}